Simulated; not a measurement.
{"formula": "Ba3Rh4Ge4", "space_group": "I-43m", "property": "orbital make-up of the electronic states", "method": {"name": "r²SCAN, with Löwdin's projections of the states", "program": "our DFT code", "known_error": "In our tests on 61 crystals, our DFT code and VASP agreed within 0.05 eV on a centre and 1 point on a share nine times in ten, but another choice of orbitals often changes a share by 10 to 60% of itself, and typically moves a centre by 0.1 eV, or by 0.3 for an early metal's d and 0.7 for a metal's p."}, "notes": ["Our DFT code projects the states on free atoms' orbitals, made orthogonal by Löwdin's method, and our own script averages over energy, so counts and shares are approximate.", "A shell's centre is the mean energy of the middle 80% of its filled states, over all its element's atoms, and its marks are the means around their 10% and 90% points. Its count includes its share of the bonds, so a formally empty shell has one too.", "Energies are from the Fermi level, and states are counted down to −12 eV, or −17 for Ba 5p, Ge 4s and Ge 4p. A shell may have gaps between its marks, so its centre is a mean and needn't be a level. Weight in a distant band can pull a mark far out, and the centre too.", "Densities of states are of both spins, and are converged to about 5%, except beside narrow peaks and in dips. Those at the Fermi level are averaged over about 0.1 eV, so beside a steep edge they take in its tail.", "The rest of the states lies in shells that aren't named, such as most elements' outer s, or in no orbital, as between the atoms. Most metals' empty p shells aren't projected on, so their neighbours' counts and shares take in part of that weight.", "The empty d shell of Ba is projected on for the shares, and not for the counts.", "The d shell of Ba is wide enough to take in part of the neighbours' states, so its weight at the Fermi level can be too high.", "These states are calculated without spin–orbit coupling, which would split Ba 5p."], "structure": {"cell": {"a": 7.877}, "sites": [["Ba", "6b", 0, 0.5, 0.5], ["Rh", "8c", 0.1302, 0.1302, 0.1302], ["Ge", "8c", 0.3145, 0.3145, 0.3145]], "relaxed_in": "r²SCAN", "starting_structure": "a calculated one from the Alexandria database"}, "values": {"filled_shells": {"Ba 5p": {"electrons_per_atom": 5.9, "centre_eV": -13.46, "lower_mark_eV": -13.9, "upper_mark_eV": -12.0}, "Rh 4d": {"electrons_per_atom": 8.4, "centre_eV": -2.48, "lower_mark_eV": -4.2, "upper_mark_eV": -1.0}, "Ge 4s": {"electrons_per_atom": 1.6, "centre_eV": -8.56, "lower_mark_eV": -9.6, "upper_mark_eV": -4.8}, "Ge 4p": {"electrons_per_atom": 3.1, "centre_eV": -2.66, "lower_mark_eV": -5.3, "upper_mark_eV": -0.4}}, "states_at_the_fermi_level_per_eV_per_atom": 0.47, "mean_states_per_eV_per_atom_in_ranges_from_the_fermi_level": {"−1.5 to 0 eV": 0.66, "−0.3 to 0 eV": 0.75, "0 to 0.3 eV": 0.3, "0 to 1.5 eV": 0.46}, "shares_at_the_fermi_level_percent": {"Rh 4d": 38, "Ge 4p": 30, "Ba 5d": 21, "Ge 4s": 4, "the rest": 8}, "states_at_the_fermi_level_per_eV_per_atom_of_its_element": {"Ba 5d": 0.36, "Rh 4d": 0.49, "Ge 4s": 0.049, "Ge 4p": 0.39}}, "ground_state": {"method": "r²SCAN", "program": "our DFT code", "energy_above_hull_meV_per_atom": 98, "magnetic_order": "none"}, "notes_on_the_results": {"notes": ["Within 1.5 eV of the Fermi level the density of states, per eV and atom and averaged over about 0.1 eV, is highest (1.64) at the lower end of that range. Within 1.5 eV of the Fermi level it is lowest (0.18) at +0.60 eV."]}, "run_times": {"this_property": ["Our DFT code, r²SCAN single point with density of states, 2 runs (11 atoms, 7×7×7 k-mesh, 12×12×12 k-mesh for the density of states): 17 to 21 s each on 16 vCPUs (AMD EPYC).", "Of these, the runs added for the analysis of the shells (methods run: r²SCAN) used 5.6 vCPU-minutes.", "Of these, the runs added for the analysis of the Fermi level (methods run: r²SCAN) used 4.5 vCPU-minutes.", "A calculation may also rest on runs that weren't added for it."]}}